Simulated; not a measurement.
{"formula": "LaFeGaAl2", "space_group": "P4/mmm", "property": "magnetic ground state among collinear orders", "method": {"name": "r²SCAN", "program": "dft", "known_error": "On metals of V to Ni other than oxides and halides in our tests, it told rightly whether a magnet has a net moment or is an antiferromagnet in 82 of 96, made strong magnets' net moments 14% too large on average, and gave moments to 13 of 22 that have no magnetic order. Its competing phases and elements may have used any of our builds. Put on one zero, their energies agreed within 0.13 meV per atom in nine of ten, but about one magnetic run in fifty ended in another state."}, "notes": ["The moments are spins alone, and a site's is that within a sphere whose radius is about 0.4 of its atom's shortest bond.", "r²SCAN puts the magnetic metals Cr, Fe and Co too low in energy beside many of their compounds, so one that has been made can seem unstable, most of all where that element is among its competing phases.", "Plain r²SCAN's moments in the antiferromagnetic metals that we tested were about right where the measured ones are large, but 1 to 2 μB too high where those are about 2 μB or less. Plain r²SCAN also gives moments, small or large, to many metals that have no magnetic order."], "caution": "Some of these results are doubtful; see the notes after them.", "structure": {"cell": {"a": 4.586, "c": 4.619}, "sites": [["La", "1a", 0, 0, 0], ["Fe", "1d", 0.5, 0.5, 0.5], ["Ga", "1c", 0.5, 0.5, 0], ["Al", "2e", 0, 0.5, 0.5]], "relaxed_in": "r²SCAN", "starting_structure": "a calculated one from the Alexandria database"}, "values": {"magnetic_order": "antiferromagnetic", "kind_of_order_is_decided_in_this_method": true, "net_moment_μB_per_formula_unit": 0.0, "site_moments_μB": {"Fe": [1.33, -1.33]}, "list_of_orders": [{"order": "the ground state's order (spins opposed in half of the Fe–Fe pairs at 4.57 Å and none at 4.61 Å)", "energy_meV_per_magnetic_atom": -80}, {"order": "spins opposed in none of the Fe–Fe pairs at 4.57 Å and all at 4.61 Å", "energy_meV_per_magnetic_atom": -72}, {"order": "spins opposed in all of the Fe–Fe pairs at 4.57 Å and all at 4.61 Å", "energy_meV_per_magnetic_atom": -30}, {"order": "spins opposed in all of the Fe–Fe pairs at 4.57 Å and none at 4.61 Å (0.9 μB on Fe)", "energy_meV_per_magnetic_atom": -8.8}, {"order": "parallel spins (1.0 μB on Fe)", "energy_meV_per_magnetic_atom": 0}]}, "ground_state": {"method": "r²SCAN", "program": "dft", "energy_above_hull_meV_per_atom": 162}, "notes_on_the_results": {"notes": ["By their coarse meshes of k-points, the list's energies can be several meV off.", "Spins are opposed in half of the Fe–Fe pairs at 4.59 Å and in none at 4.62 Å. The spins form alternating (100) layers, 4.6 Å apart.", "This is the lowest state found from 11 collinear starts. The list's distances and energies, per Fe, are from rougher runs with fewer k-points, on the structure relaxed from parallel spins. With the two compared states relaxed and with the full k-points, this state lies 78 meV per Fe below parallel spins. The list leaves out further states, from −2.3 up."]}}